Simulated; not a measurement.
{"formula": "ZrTi2Fe", "space_group": "P4/mmm", "property": "optical response and colour of a metal", "method": {"name": "r²SCAN", "program": "dft", "known_error": "In our tests on 21 metals, its reflectance near 633 nm missed the measured one by 4 percentage points in the median, but by 19 to 28 in copper, TiN and AuAl₂, and in an earlier test by 38 in VN."}, "notes": ["The spectrum is that of independent particles, without local fields or spin–orbit coupling. The free electrons' damping isn't calculated, but taken as 0.1 eV. The transitions between bands are smeared by 0.1 eV, and their lifetimes, which would smooth peaks and dips, are left out.", "A reflectance is a flat surface's at normal incidence, and the colour is that of its mirror reflection in daylight. They and ε are means over polarisations. The film is free-standing and has that mean ε, and the sunlight is AM1.5G. The sphere is far smaller than the wavelength, and a value for a range is a mean over photon energy. The dip is the lowest clear local minimum from 390 to 750 nm, and its place is only rough.", "These are the figures of the magnetic order that is given, and can change much with that order. The plasma energy and colour can be far off if the moments are false.", "The lowest plasmon is taken as the first energy at which ε₁ rises through zero with an ε₂ under 2, or under 5 if that zero is sharp. The strongest peak of energy loss can lie far higher. Over 8 eV ε₁ often grazes zero, so the plasmon can be many eV wide, and another zero could have counted. Its energy hasn't been tested against measurement.", "The remaining notes are on the crystal's structure and ground state.", "r²SCAN puts the magnetic metals Cr, Fe and Co too low in energy beside many of their compounds, so one that has been made can seem unstable, most of all where that element is among its competing phases.", "r²SCAN can give a metal moments that are too large, or that the real one lacks, and can choose the wrong order."], "structure": {"cell": {"a": 3.062, "c": 7.152}, "sites": [["Zr", "1a", 0, 0, 0], ["Ti", "2h", 0.5, 0.5, 0.3016], ["Fe", "1b", 0, 0, 0.5]], "relaxed_in": "r²SCAN", "starting_structure": "a calculated one from the Alexandria database"}, "values": {"unscreened_plasma_energy_of_free_electrons_eV": 4.35, "least_unscreened_plasma_energy_over_polarisations_eV": 3.51, "polarisation_of_plasmon_and_onset": "across c", "lowest_plasmon_eV": 9.6, "interband_onset_eV": null, "reflectance_percent": {"450 nm": 54, "550 nm": 57, "633 nm": 57, "650 nm": 58}, "permittivity_at_633_nm": {"ε1": -0.97, "ε2": 24}, "dip_in_reflectance": {"wavelength_nm": 410, "reflectance_percent": 53}, "interband_ε2": {"0.5 eV": 62, "0.75 eV": 49, "1 eV": 35, "1.25 eV": 38, "1.5 eV": 31, "2 eV": 24, "3 eV": 18, "5 eV": 7.6}, "plasmonic_quality_−ε1/ε2_at_633_nm": 0.04, "colour_CIELAB": {"L*": 80, "a*": 0, "b*": 3, "C*": 3}, "sunlight_absorbed_by_an_opaque_piece_percent": 39, "daylight_through_a_10_nm_film_percent": 20, "width_of_hyperbolic_range_eV": 0.0, "absorption_of_a_small_sphere_in_water_um2_per_um3": {"400 to 700 nm": 13, "700 to 1350 nm": 4.4}, "mean_interband_ε2_from_800_to_2500_nm": 41}, "ground_state": {"method": "r²SCAN", "program": "dft", "energy_above_hull_meV_per_atom": 75, "magnetic_order": "ferrimagnetic"}, "notes_on_the_results": {"notes": ["The free electrons' plasma energy is 4.35 eV (4.7 across c and 3.5 along c). The plasmon is given for light polarised across c, where the crystal conducts best. That polarisation's ε₁ first rises through zero at 1.43 eV, but with an ε₂ of 30 that is too damped to count as a plasmon. The lowest zero that is sharp, or has little loss, is the plasmon at 9.60 eV.", "For light polarised across c, the ε₂ of the transitions between bands is already over 1 at 0.3 eV, the lowest energy that is looked at, so no onset is given. A clear window, in which it stays under 1 just above the plasmon, is looked for only where the plasmon lies under 5 eV.", "At 633 nm, depending on the polarisation, it reflects 58% across c and 56% along c, a contrast of 2 points.", "The absorption of a small sphere of it in water has no strong, clear peak between 0.5 and 5 eV, but rises to 61 μm² per μm³ by 5 eV. The sphere's plasmon needs ε₁ near −3.5 and a small ε₂.", "From 0.91 eV to 1.23 eV, ε₁ is negative for one polarisation and positive for another, and that is the widest of several such stretches. But to count as hyperbolic it has to be larger in size than ε₂ in both, and no such range is 0.05 eV wide. Within that stretch it comes nearest at 1.06 eV, where ε is −3.7 + 33i across c and 4.6 + 45i along c."]}, "run_times": {"this_property": ["r²SCAN single point with independent-particle optics (4 atoms, 3,600 k-points, 1,800-point k-mesh for the optics, 69 bands, k·p interpolation between the k-points, spin-polarised): 1.7 min on 4 vCPUs (AMD EPYC)."]}}